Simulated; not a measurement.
{"formula": "CuZnAs", "space_group": "F-43m", "property": "relaxed structure and formation energy", "method": {"name": "r²SCAN", "program": "dft", "known_error": "On compounds other than oxides and halides in our tests, it missed measured formation enthalpies by 0.06 eV per atom and volumes by 1.6% on average. Its competing phases and elements may have used any of our builds. Put on one zero, their energies agreed within 0.13 meV per atom in nine of ten, but about one magnetic run in fifty ended in another state."}, "notes": ["A learned potential took the relaxation's first steps, and DFT finished it. No distortion of lower symmetry was looked for, except any that an order of spins or orbitals brings, so the crystal may be unstable against one.", "The hull is built from a list of measured and predicted phases of these elements, in the same method. Most of those were relaxed by a learned potential and then loosely by DFT, which in a few left the potential's cell as it was.", "In our tests the cohesive energies of 22 transition metals missed by 0.4 eV per atom on average, and a compound carries its elements' errors in proportion.", "The states at the Fermi level are averaged over about 0.1 eV.", "The formation energy is relative to fcc Cu, hcp Zn and black As (not its usual form)."], "structure": {"cell": {"a": 5.761}, "sites": [["Cu", "4a", 0, 0, 0], ["Zn", "4c", 0.25, 0.25, 0.25], ["As", "4d", 0.75, 0.75, 0.75]], "relaxed_in": "r²SCAN", "before_relaxation": {"source": "a calculated one from the Open Quantum Materials Database", "space_group": "F-43m", "cell": {"a": 5.814}, "sites": [["Cu", "4a", 0, 0, 0], ["Zn", "4c", 0.25, 0.25, 0.25], ["As", "4d", 0.75, 0.75, 0.75]]}}, "values": {"formation_energy_eV_per_atom": -0.07, "energy_above_hull_meV_per_atom": 88, "cohesive_energy_eV_per_atom": 2.81, "band_gap_eV": 0.0, "states_at_fermi_level_per_eV_per_atom": 0.23, "unenhanced_sommerfeld_coefficient_mJ_per_K2_per_mol_of_atoms": 0.54, "density_g_per_cm3": 7.08, "volume_Å3_per_atom": 15.93, "magnetic_order": "none", "dimensions_of_bonding": 3, "is_polar": false, "nearest_neighbours_Å": {"Cu–As": 2.49, "Cu–Zn": 2.49}, "neighbours": {"Cu": "4 Zn at 2.49 Å and 4 As at 2.49 Å [CuAs₄ tetrahedron]", "Zn": "4 Cu at 2.49 Å and 6 As at 2.88 Å", "As": "4 Cu at 2.49 Å and 6 Zn at 2.88 Å [AsCu₄ tetrahedron]"}, "lowest_mixture_of_other_formulas": [{"formula": "Cu3Zn", "space_group": "Pm-3m", "share_of_atoms": 0.444, "formation_energy_eV_per_atom": -0.076, "structure_is_by_analogy": true}, {"formula": "ZnAs2", "space_group": "P2_1/c", "share_of_atoms": 0.417, "formation_energy_eV_per_atom": -0.223, "structure_is_from": "the Materials Project"}, {"formula": "Zn3As2", "space_group": "I4_1/acd", "share_of_atoms": 0.139, "formation_energy_eV_per_atom": -0.221, "structure_is_from": "the Materials Project"}], "energy_above_that_mixture_meV_per_atom": 88}, "notes_on_the_results": {"notes": ["Through its 4 As, Cu shares faces with 4 Zn, and corners with 12 Cu (Cu–As–Cu 109°) and 12 Zn. Through its 6 As, Zn shares faces with 4 Cu, edges with 12 Zn, and corners with 12 Cu and 6 Zn (Zn–As–Zn 180°).", "Another structure of this formula, one built by analogy in space group Pnma, lies 18 meV per atom above the crystal.", "No lower state came from starting with parallel spins.", "Its electrons could fill whole bands, but these overlap the next by at least 1.45 eV."]}, "run_times": {"relaxation_and_ground_state": ["The learned potential PET-MAD, first guess at the structure, which DFT may not use (3 atoms): 12 s on 4 vCPUs (Intel Xeon).", "r²SCAN single point, 4 runs (3 atoms): from 5 s (9×9×9 k-mesh, light settings) to 7 s (9×9×9 k-mesh, spin-polarised, light settings) on 4 vCPUs (Intel Xeon), summing to 25 s.", "r²SCAN relaxation, 2 runs (3 atoms, 4 steps): 6 s (9×9×9 k-mesh) and 17 s (16×16×16 k-mesh) on 4 vCPUs (Intel Xeon).", "r²SCAN single point with band energies (3 atoms, 1,024 k-points, bands at 145 k-points): 10 s on 4 vCPUs (Intel Xeon).", "Together these used 4.7 vCPU-minutes."]}}